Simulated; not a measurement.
{"formula": "Nd2AuP2O", "space_group": "C2/m", "property": "electric field gradients and quadrupole couplings", "method": {"name": "r²SCAN", "program": "our DFT code", "known_error": "These runs use's own PAW data, which differ from the ground state's."}, "notes": ["The gradients are for atoms at rest. Vzz is the tensor's principal value of largest size. A coupling is the size of eQVzz/h, for the isotope's tabulated quadrupole moment Q (Stone, IAEA, INDC(NDS)-0833, 2021). A site's number counts its element's sites in the structure's order.", "Spin–orbit coupling is left out, which can move the gradients at and beside Au. In our tests it moved some heavy elements' by next to nothing, and Bi's in Bi₂Se₃ by over half.", "In our tests on five metals of lanthanides with 4f in the core, each relaxed in both codes, our DFT code's and VASP's gradients at atoms other than the lanthanide and Pt differed by up to a quarter, and small ones and their asymmetries by more.", "Any hyperfine field from the 4f moments of Nd is left out.", "The remaining notes are on the crystal's structure and ground state.", "Nd is calculated as trivalent, with its 4f electrons held in the core, so their moment and levels are left out. Its PAW file is pslibrary's, regenerated with an added f projector that was set by agreement with VASP.", "The ground state's values with spin–orbit coupling are our DFT code's without it, plus the changes that VASP finds in r²SCAN, since our DFT code can't add it with our PAW files that hold 4f electrons in the core."], "caution": "Some of these results are doubtful; see the notes after them.", "structure": {"cell": {"a": 15.27, "b": 4.225, "c": 9.926, "beta": 130.83}, "sites": [["Nd", "4i", 0.1326, 0, 0.3132], ["Nd", "4i", 0.1751, 0, 0.7327], ["Au", "4i", 0.4133, 0, 0.1266], ["P", "4i", 0.1456, 0, 0.0261], ["P", "4i", 0.4506, 0, 0.5459], ["O", "4i", 0.2792, 0, 0.631]], "relaxed_in": "r²SCAN", "starting_structure": "a measured one from the Crystallography Open Database"}, "values": {"sites": {"Nd1": {"Vzz_1e21_V_per_m2": null}, "Nd2": {"Vzz_1e21_V_per_m2": null}, "Au": {"Vzz_1e21_V_per_m2": 55.7, "asymmetry": 0.32, "Vzz_axis": "along a", "isotope": "197Au", "quadrupole_coupling_size_MHz": 736, "highest_NQR_line_MHz": 374}, "P1": {"Vzz_1e21_V_per_m2": -4.55, "asymmetry": 0.65}, "P2": {"Vzz_1e21_V_per_m2": 8.32, "asymmetry": 0.7}, "O": {"Vzz_1e21_V_per_m2": 0.46, "asymmetry": 0.49, "isotope": "17O", "quadrupole_coupling_size_MHz": 0.283, "highest_NQR_line_MHz": 0.081}}}, "ground_state": {"method": "r²SCAN", "program": "our DFT code", "energy_above_hull_meV_per_atom": 0, "magnetic_order_without_4f_moments": "none"}, "notes_on_the_results": {"notes": ["In 10²¹ V/m², Vzz comes out as +12.5 (asymmetry 0.61) at Nd1 and −10.7 (asymmetry 0.01) at Nd2. That isn't given as a value, since the 4f electrons are frozen as a round shell, which leaves out their own gradient.", "By Löwdin's projections in our DFT code, Au's d orbitals hold 9.58 electrons, and dxy + dx²−y² − (dxz + dyz)/2 − dz² is −0.08, with z along the axis of Vzz. These counts move charge from anions to cations, so they compare only between sites with like neighbours, and to about 0.03 electron. A positive imbalance makes Vzz more positive, but uneven p orbitals, which aren't counted, often outweigh it.", "The gradient at Au is less sure than the known error says. Those of linear gold(I) were 11 to 38% too small, and those of square-planar gold(III) up to 1.9 mm/s off, most of all where the measured one is near zero.", "At P1, P2 and O, a coarser mesh of k-points may change the gradient by up to a quarter, or by 0.04 × 10²¹ V/m² where it is small.", "The remaining notes are on the crystal's structure and ground state.", "The ground state's bands, in r²SCAN, touch or overlap only slightly, and that functional can close a real gap."]}, "run_times": {"this_property": ["Our DFT code, r²SCAN single point with electric field gradients (12 atoms, 882 k-points): 1.8 min on 4 vCPUs (Intel Xeon).", "Our DFT code, r²SCAN single point with electric field gradients on a coarser k-mesh as a check (12 atoms, 375 k-points): 84 s on 4 vCPUs (Intel Xeon).", "Our DFT code, r²SCAN single point (12 atoms, 375 k-points): 17 s on 16 vCPUs (AMD EPYC).", "Together these used 17 vCPU-minutes."]}}